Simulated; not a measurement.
{"formula": "CsNaPbO3", "space_group": "Cmcm", "property": "refractive index and optical absorption", "method": {"name": "r²SCAN by independent particles, moved to HSE06's gap, without excitons, local fields, phonons or spin–orbit coupling", "program": "dft", "known_error": "In our tests on 54 crystals with direct gaps over 1.2 eV, it missed the refractive index measured below the gap by 3% on average, while Abbe numbers were about a quarter too high, and absorption near the edge was often only half the measured."}, "notes": ["If p, d or f levels of Pb form a band edge, spin–orbit coupling mixes them, which can brighten a weak or forbidden transition, though not one that parity forbids, and can shrink the spread between polarisations.", "The onsets share the error of HSE06's gap. In our tests on 150 semiconductors to which it gave 1 to 4 eV, HSE06 missed the measured gap by 0.3 eV on average, and was up to about 1 eV too narrow in ionic ones.", "The remaining notes are on the crystal's structure and ground state.", "The gap in r²SCAN is typically 20 to 30% too narrow, by our tests."], "structure": {"cell": {"a": 6.194, "b": 11.79, "c": 6.044}, "sites": [["Cs", "4c", 0, 0.2349, 0.25], ["Na", "4c", 0, 0.9257, 0.25], ["Pb", "4c", 0, 0.5587, 0.25], ["O", "4c", 0, 0.7312, 0.25], ["O", "8e", 0.2706, 0, 0]], "relaxed_in": "r²SCAN", "starting_structure": "a calculated one from the Alexandria database"}, "values": {"refractive_index_at_long_wavelengths": 1.92, "electronic_permittivity": 3.69, "refractive_index_at_589_nm": 2.01, "refractive_index_at_589_nm_by_polarisation": {"along a": 1.98, "along b": 2.0, "along c": 2.06}, "birefringence_at_long_wavelengths": 0.059, "birefringence_at_589_nm": 0.076, "abbe_number": null, "onset_of_direct_absorption_at_1_per_μm_eV": 2.64, "onset_above_band_gap_eV": 0.2, "onset_of_direct_absorption_at_10_per_μm_eV": 3.45, "direct_absorption_at_589_nm_per_μm": 0, "efficiency_of_an_ideal_solar_cell_0.5_μm_thick_by_direct_absorption_percent": 9.2}, "ground_state": {"method": "r²SCAN", "program": "dft", "energy_above_hull_meV_per_atom": 38, "magnetic_order": "none"}, "notes_on_the_results": {"notes": ["Every transition is moved up by 1.04 eV, which makes the least direct gap 2.45 eV, as in HSE06. That is also its band gap, to within 0.02 eV.", "The transition across r²SCAN's least direct gap, at Γ, is forbidden or nearly so: its Kane energy 2|p|²/m is under 0.01 eV. The first transition at that point whose mean Kane energy is 1 eV or more lies 0.66 eV higher.", "Some polarisation reaches 1 per μm at 2.57 eV, and at 3.09 eV all of them do, a spread of 0.52 eV. By axis, it is first reached at 2.66 eV along a, 3.09 eV along b and 2.57 eV along c.", "Up to 9 eV, the mean ε₂, smoothed by 0.1 eV, has peaks of 2.6 at 4.3 eV, 2.1 at 6.3 eV, 3.7 at 7.5 eV and 3.0 at 8.0 eV.", "The mean index rises by 0.1225 from 656 to 486 nm, for an Abbe number of 8.3, which doesn't count, since the crystal absorbs at or near those wavelengths.", "Sunlight (AM1.5G) offers 6.9 mA/cm² above the band gap of 2.44 eV, of which a film 500 nm thick on a mirror, with no reflection at its front, absorbs 4.7. With only the radiative loss of a perfect absorber with that gap, a film's efficiency would be 9.2%."]}, "run_times": {"this_property": ["HSE06 single point with band energies (12 atoms, 90 k-points, bands at 3 k-points): 22 s on 16 vCPUs (AMD EPYC).", "r²SCAN single point with independent-particle optics (12 atoms, 96 k-points, 48-point k-mesh for the optics, 94 bands, k·p interpolation between the k-points): 34 s on 4 vCPUs (Intel Xeon).", "r²SCAN single point with independent-particle optics (12 atoms, 96 k-points, 1 k-point for the optics, 17 empty bands): 12 s on 4 vCPUs (Intel Xeon).", "Together these used 8.9 vCPU-minutes."]}}